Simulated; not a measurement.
{"formula": "NiMnF6", "space_group": "R-3", "property": "orbital make-up of the electronic states", "method": {"name": "r²SCAN+U (U = 2.4 eV on Ni and 1.7 eV on Mn), with Löwdin's projections of the states", "program": "our DFT code", "known_error": "In our tests on eleven compounds of Cr to Ni, VASP's U, which acts on other orbitals than our DFT code's, gave the d states 1 to 9 points more of the valence edge, in one made the lowest empty state another band's, and moved the d states' centre up by up to 0.4 eV and the anion's p down by up to 0.6 in the five where those were compared, while another choice of orbitals often changes a share by 10 to 60% of itself."}, "notes": ["Our DFT code projects the states on free atoms' orbitals, made orthogonal by Löwdin's method, and our own script averages over energy, so counts and shares are approximate.", "A shell's centre is the mean energy of the middle 80% of its filled states, over all its element's atoms, and its marks are the means around their 10% and 90% points. Its count includes its share of the bonds, so a formally empty shell has one too.", "What a shell has below the lowest energy that is counted, as in the 2s bands of N, O and F, is left out, so its count can be short.", "Energies are from the valence-band top, and states are counted down to −12 eV. A shell may have gaps between its marks, so its centre is a mean and needn't be a level. Weight in a distant band can pull a mark far out, and the centre too.", "The U lowers the filled states of the shell that it acts on and raises the empty ones, so these figures depend on its size.", "The shares of the highest filled and the lowest empty state are means over any states that are degenerate with them. Those within 0.3 eV can differ, since a flatter band nearby can outweigh that state.", "The rest of the states lies in shells that aren't named, such as most elements' outer s, or in no orbital, as between the atoms. Most metals' empty p shells aren't projected on, so their neighbours' counts and shares take in part of that weight.", "The remaining notes are on the crystal's structure and ground state.", "In our tests on five chlorides and bromides, the gap in r²SCAN with a U was up to 1.5 eV too narrow. We have tested no fluoride, whose gap may be several eV too narrow.", "r²SCAN+U can choose the wrong magnetic order, or give one to a crystal that really has none."], "structure": {"cell": {"a": 4.905, "c": 13.206}, "sites": [["Ni", "3a", 0, 0, 0], ["Mn", "3b", 0, 0, 0.5], ["F", "18f", 0.0185, 0.3796, 0.2462]], "relaxed_in": "r²SCAN+U (U = 2.4 eV on Ni and 1.7 eV on Mn)", "starting_structure": "a calculated one from the Materials Cloud three-dimensional crystals database, as copied in the data set Massive Atomic Diversity"}, "values": {"filled_shells": {"Ni 3d": {"electrons_per_atom": 8.1, "centre_eV": -1.48, "lower_mark_eV": -4.5, "upper_mark_eV": -0.2}, "Mn 3d": {"electrons_per_atom": 4.6, "centre_eV": -4.04, "lower_mark_eV": -5.7, "upper_mark_eV": -1.0}, "F 2p": {"electrons_per_atom": 5.6, "centre_eV": -2.79, "lower_mark_eV": -5.1, "upper_mark_eV": -1.0}}, "shares_within_0.3_eV_of_the_valence_band_top_percent": {"Ni 3d": 71, "F 2p": 28, "Mn 3d": 1}, "shares_within_0.3_eV_of_the_conduction_band_bottom_percent": {"Mn 3d": 59, "F 2p": 35, "Ni 3d": 1, "the rest": 6}, "shares_of_the_highest_filled_state_percent": {"Ni 3d": 63, "F 2p": 35, "Mn 3d": 1}, "shares_of_the_lowest_empty_state_percent": {"Mn 3d": 59, "F 2p": 32, "Ni 3d": 1, "the rest": 8}, "other_spins_edge_below_the_valence_band_top_eV": 0.28, "other_spins_edge_above_the_conduction_band_bottom_eV": 0.96, "top_and_bottom_have_opposite_spins": true}, "ground_state": {"method": "r²SCAN+U", "program": "our DFT code", "energy_above_hull_meV_per_atom": 0, "magnetic_order": "ferromagnetic"}, "run_times": {"this_property": ["Our DFT code, r²SCAN+U single point with density of states (8 atoms, 6×6×6 k-mesh, 14×14×14 k-mesh for the density of states, spin-polarised): 14 s on 16 vCPUs (AMD EPYC)."]}}